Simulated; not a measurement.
{"formula": "Na3U3NpN8", "space_group": "R-3m", "property": "magnetic ground state among collinear orders", "method": {"name": "r²SCAN", "program": "dft", "known_error": "On compounds of Ce, Yb and the actinides in our tests, it told rightly whether a magnet has a net moment or is an antiferromagnet in 29 of 41, and gave moments to 30 of 43 that have no magnetic order."}, "notes": ["The moments are spins alone, and a site's is that within a sphere whose radius is about 0.4 of its atom's shortest bond.", "A label such as N2 counts that element's sites, in the structure's order.", "The values with spin–orbit coupling rest on a further run, with no atom moved and the spins started along c. All the others leave it out. A small change in an actinide's spin doesn't show that the coupling matters little.", "A partly filled 5f shell has several states in r²SCAN, and a calculation can end in one that is up to 0.1 eV per atom above the lowest, with another gap and another ranking of the magnetic orders. In our tests against measurement, r²SCAN bound U₂N₃ too strongly, by 0.12 to 0.15 eV per atom, though it had UN's formation energy right.", "The moments on uranium and neptunium are the spins alone, without the orbital moment, which opposes the spin and is usually as large or larger. The real moments on uranium and neptunium, and their order, may be quite different, or they may vanish.", "r²SCAN puts the filled 5f levels of uranium and neptunium too high and the empty ones too low, so the real gap may be much wider than r²SCAN's.", "The ground state's two gaps alone don't show whether spin–orbit coupling has inverted the bands.", "With spin–orbit coupling a gap in r²SCAN is usually too narrow, unless the bands are inverted, so it needn't be nearer the real one than the gap without.", "The nearest spins form triangles, whose three spins can't all be opposed. So a non-collinear order, which this search leaves out, may be lower."], "caution": "Some of these results are doubtful; see the notes after them.", "structure": {"cell": {"a": 7.003, "c": 16.891}, "sites": [["Na", "9d", 0.5, 0, 0.5], ["U", "9e", 0.5, 0, 0], ["Np", "3a", 0, 0, 0], ["N", "6c", 0, 0, 0.2724], ["N", "18h", 0.1603, 0.8397, 0.0574]], "relaxed_in": "r²SCAN", "starting_structure": "a calculated one from the Alexandria database"}, "values": {"magnetic_order": "ferrimagnetic", "kind_of_order_is_decided_in_this_method": true, "net_moment_μB_per_formula_unit": 0.0, "site_moments_μB": {"U": [0.94, -0.93], "Np": -1.11, "N2": [0.04, 0.0]}, "with_spin_orbit": {"sizes_of_spin_moments_μB": {"U": 0.82, "Np": 0.98}}, "without_it_on_the_same_k_points": {"sizes_of_spin_moments_μB": {"U": 0.94, "Np": 1.11}}, "list_of_orders": [{"order": "the ground state's order (spins opposed in 2/3 of the U–U pairs at 3.50 Å, 2/3 of the Np–U pairs at 3.50 Å and 2/3 of the U–U pairs at 5.98 Å)", "energy_meV_per_magnetic_atom": -8.9}, {"order": "spins opposed in 2/3 of the U–U pairs at 3.50 Å, 1/3 of the Np–U pairs at 3.50 Å and 2/3 of the U–U pairs at 5.98 Å", "energy_meV_per_magnetic_atom": -7.2}, {"order": "Np opposed to U (spins opposed in none of the U–U pairs at 3.50 Å, all of the Np–U pairs at 3.50 Å and none of the U–U pairs at 5.98 Å)", "energy_meV_per_magnetic_atom": -5.3}, {"order": "parallel spins", "energy_meV_per_magnetic_atom": 0}]}, "ground_state": {"method": "r²SCAN", "program": "dft", "energy_above_hull_meV_per_atom": 74}, "notes_on_the_results": {"notes": ["By their coarse meshes of k-points, the list's energies can be several meV off.", "Spins are opposed in 2/3 of the Np–U pairs at 3.50 Å and in 2/3 of the U–U pairs at 3.50 Å.", "This is the lowest state found from 20 collinear starts. The list's distances and energies, per U or Np atom, are from rougher runs with fewer k-points, on one structure close to the final one. With the two compared states relaxed and with the full k-points, this state lies 8.9 meV per U or Np atom below parallel spins. The list leaves out further states, from −5.2 up.", "The starting structure's symmetry leaves electrons in a partly filled degenerate level, which this order's lower symmetry splits. Parallel spins weren't found with the same distortion, so the small difference between the two may hold more than a coupling of the spins.", "Spin–orbit coupling, which the search of orders leaves out, splits an f shell's levels by itself, so the real crystal may gain nothing by distorting."]}}